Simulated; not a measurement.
{"formula": "PdGa2", "space_group": "Cmce", "property": "relaxed structure and formation energy", "method": {"name": "r²SCAN", "program": "dft", "known_error": "On alloys and other crystals with few anions or none in our tests, it missed measured formation enthalpies by 0.05 eV per atom and volumes by 1.5% on average. Its competing phases and elements may have used any of our builds. Put on one zero, their energies agreed within 0.13 meV per atom in nine of ten, but about one magnetic run in fifty ended in another state."}, "notes": ["A learned potential took the relaxation's first steps, and DFT finished it. No distortion of lower symmetry was looked for, except any that an order of spins or orbitals brings, so the crystal may be unstable against one.", "The hull is built from a list of measured and predicted phases of these elements, in the same method. Most of those were relaxed by a learned potential and then loosely by DFT, which in a few left the potential's cell as it was.", "In our tests the cohesive energies of 22 transition metals missed by 0.4 eV per atom on average, and a compound carries its elements' errors in proportion.", "The states at the Fermi level are averaged over about 0.1 eV.", "A label such as Ga1 counts that element's sites, in the structure's order.", "The formation energy is relative to fcc Pd (ferromagnetic in r²SCAN, unlike the real metal; the moments lower that metal by about 10 meV per Pd atom) and α-Ga."], "structure": {"cell": {"a": 12.195, "b": 5.744, "c": 5.748}, "sites": [["Pd", "8d", 0.1191, 0, 0], ["Ga", "8e", 0.25, 0.2472, 0.25], ["Ga", "8f", 0, 0.1646, 0.3357]], "relaxed_in": "r²SCAN", "before_relaxation": {"source": "a calculated one from the Alexandria database", "space_group": "Cmce", "cell": {"a": 12.265, "b": 5.776, "c": 5.889}, "sites": [["Pd", "8d", 0.1194, 0, 0], ["Ga", "8e", 0.25, 0.2484, 0.25], ["Ga", "8f", 0, 0.1622, 0.3346]]}}, "values": {"formation_energy_eV_per_atom": -0.422, "energy_above_hull_meV_per_atom": 36, "cohesive_energy_eV_per_atom": 3.68, "band_gap_eV": 0.0, "states_at_fermi_level_per_eV_per_atom": 0.31, "unenhanced_sommerfeld_coefficient_mJ_per_K2_per_mol_of_atoms": 0.72, "density_g_per_cm3": 8.11, "volume_Å3_per_atom": 16.78, "magnetic_order": "none", "dimensions_of_bonding": 3, "is_polar": false, "nearest_neighbours_Å": {"Pd–Ga": 2.57}, "neighbours": {"Pd": "8 Ga (2 at 2.57 and 6 at 2.59 Å) and 1 Pd at 2.91 Å", "Ga1": "4 Pd (2 at 2.57 and 2 at 2.59 Å) and 6 Ga (4 at 2.87 and 2 at 3.12 Å)", "Ga2": "4 Pd at 2.59 Å and 7 Ga (1 at 2.67, 4 at 3.04 and 2 at 3.12 Å)"}, "lowest_mixture_of_other_formulas": [{"formula": "Pd3Ga7", "space_group": "Im-3m", "share_of_atoms": 0.667, "formation_energy_eV_per_atom": -0.418, "structure_is_from": "the Materials Project"}, {"formula": "Pd2Ga3", "space_group": "P-3m1", "share_of_atoms": 0.333, "formation_energy_eV_per_atom": -0.538, "structure_is_by_analogy": true}], "energy_above_that_mixture_meV_per_atom": 36}, "notes_on_the_results": {"notes": ["Another structure of this formula, one built by analogy with a form of PtGa₂, in space group Fm-3m, lies 16 meV per atom below the crystal. That structure has a formation energy of −0.438 eV per atom and 17.3 Å³ per atom, and is listed with 3 atoms in its primitive cell. On its own mesh of k-points, that structure's gap is zero in r²SCAN.", "No lower state came from starting with parallel spins."]}, "run_times": {"relaxation_and_ground_state": ["The learned potential PET-MAD, first guess at the structure, which DFT may not use (12 atoms): 15 s on 4 vCPUs (Intel Xeon).", "r²SCAN single point, 5 runs (12 atoms): from 12 s (48 k-points, spin-polarised) to 34 s (432 k-points) on 4 vCPUs (Intel Xeon), summing to 1.7 min.", "r²SCAN relaxation, 2 runs (12 atoms, 5 steps): 8 s (200 k-points) and 10 s (432 k-points) on 16 vCPUs.", "r²SCAN single point with band energies (12 atoms, 300 k-points, bands at 207 k-points): 25 s on 16 vCPUs (Intel Xeon).", "Together these used 19 vCPU-minutes."]}}